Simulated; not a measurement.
{"formula": "CdAl4Sb4S", "space_group": "R3m", "property": "band gap", "method": {"name": "HSE06, without phonons or spin–orbit coupling, but for the values that name the coupling", "program": "dft", "known_error": "In our tests on 150 semiconductors to which it gave 1 to 4 eV, HSE06 missed the measured gap by 0.3 eV on average, and was up to about 1 eV too narrow in ionic ones."}, "notes": ["The change that spin–orbit coupling makes to the gap is from HSE06 made self-consistent with it.", "In our tests on 16 gaps under 4 eV, HSE06 with the coupling was 0.2 eV narrower than measured on average, and it can be 1 eV narrower in an ionic crystal."], "values": {"band_gap_eV": 1.35, "gap_type": "direct", "valence_top_at": "Γ", "conduction_bottom_at": "Γ", "least_direct_gap_eV": 1.35, "band_gap_with_spin_orbit_eV": 1.13, "least_direct_gap_with_spin_orbit_eV": 1.13}, "structure": {"cell": {"a": 4.325, "c": 52.529}, "sites": [["Cd", "3a", 0, 0, 0], ["Al", "3a", 0, 0, 0.1961], ["Al", "3a", 0, 0, 0.3936], ["Al", "3a", 0, 0, 0.5973], ["Al", "3a", 0, 0, 0.7948], ["Sb", "3a", 0, 0, 0.1452], ["Sb", "3a", 0, 0, 0.5465], ["Sb", "3a", 0, 0, 0.744], ["Sb", "3a", 0, 0, 0.9475], ["S", "3a", 0, 0, 0.3504]], "relaxed_in": "r²SCAN+rVV10", "starting_structure": "a calculated one, made by putting other elements into a structure from the Materials Project or the Crystallography Open Database and relaxing it with the learned potential PET-OMat"}, "ground_state": {"method": "r²SCAN+rVV10", "program": "dft", "energy_above_hull_meV_per_atom": 17, "band_gap_eV": 0.99, "band_gap_with_spin_orbit_eV": 0.79, "magnetic_order": "none"}, "run_times": {"this_property": ["HSE06 single point, 2 runs (10 atoms): 18 s (16 k-points) and 59 s (64 k-points) on 16 vCPUs (AMD EPYC).", "HSE06+SOC single point (10 atoms, 16 k-points): 96 s on 16 vCPUs (Intel Xeon).", "Together these used 46 vCPU-minutes."]}}